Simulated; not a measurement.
{"material": "amorphous B₁O₀.₃₃N₀.₇₈ on GaN", "family": "amorphous insulators on GaN and silicon carbide", "design": {"channel": "GaN", "host": "B", "guest": null, "share": 0.1, "nitrogen": 0.7}, "what": "one cell of amorphous B₁O₀.₃₃N₀.₇₈", "formula": "B71N55O24", "method": "Quenched from the melt with the learned potential PET-MAD, which also gave the vibrations, and relaxed with its cell in r²SCAN (our DFT code). The gap with vibrations is from one snapshot, so its difference from the gap at rest is noisy. A gap is at Γ. It passes over one filled level for every 20 anions, and up to as many empty ones that are spread over fewer than ten atoms. The optical permittivity is from r²SCAN in VASP.", "check_against_measurements": {"summary": "Barriers for holes were compared with 18 photoemission values from three groups, mostly of simple oxides on GaN. A change of insulator within one group's values was 0.63 eV off, against 1.03 eV for predicting no change, but among the metal oxides alone it was hardly better than predicting no change. Barriers for electrons failed the same check (1.6 eV off, no better than no change), and oxynitrides, the interface's own dipole and the other properties are unchecked.", "properties": {"barrier for holes": {"bar": "missed, with an error in a change of 0.63 eV, where 0.5 was allowed and predicting no change gives 1.03", "least_change_taken_as_resolved": "0.65 eV"}}, "failed": {"barrier for electrons": "an error in a change of 1.63 eV, against a bar of 0.50 and 1.60 for predicting no change"}}, "known_limit": "Against 12 measured cases on GaN and SiC, ten of this method's conduction edges were within about 0.8 eV, as often high as low. MgO's was about 3 eV too low, and that of an oxide of Al and Ti 1.5 eV too high. So a change in the barrier for electrons between insulators was no better than predicting none.", "caveats": ["By our own rule, a cell is partly crystallised if its cations' strongest Bragg peak is over half a perfect crystal's. Glassy ones have 0.15 to 0.4 of it, and some lie between.", "The hybrid's gaps of these glasses can miss those of real films by about 2 eV either way. Silica's is 9.9 eV against a measured 8.9 (Afanas'ev and Stesmans, 2000), and MgO's barriers on GaN are 2.3 eV for holes and 0.1 for electrons, against a measured 1.2 and 2.8 (Supardan and colleagues, 2019)."], "quench_ps": 14.1, "partly_crystallised": false, "density_g_cm3": 1.623, "optical_permittivity_zz": 2.713, "gap_ev": {"r2scan": 4.145, "hse06": 5.046, "dielectric_dependent_pbe0": 6.904, "dielectric_dependent_pbe0_with_vibrations": 6.755}, "cations": {"B": {"anions_around": 2.944, "median_bond_angstrom": 1.439}}, "largest_force_left_ev_angstrom": 0.043, "structure_from_learned_potential": {"lattice_angstrom": [[12.473, 0.0, 0.0], [0.0, 12.473, 0.0], [0.0, 0.0, 12.473]], "sites_fractional": [["B", 0.1972, 0.934, 0.7724], ["N", 0.9598, 0.5129, 0.3594], ["B", 0.5493, 0.4325, 0.515], ["B", 0.3842, 0.7356, 0.5517], ["N", 0.1351, 0.5442, 0.0109], ["N", 0.1415, 0.837, 0.3534], ["O", 0.8803, 0.3351, 0.3587], ["N", 0.2505, 0.8398, 0.1788], ["B", 0.4214, 0.5248, 0.9677], ["B", 0.4401, 0.3517, 0.8798], ["B", 0.6146, 0.9765, 0.7126], ["B", 0.6207, 0.1414, 0.0251], ["N", 0.4346, 0.8374, 0.2773], ["O", 0.2056, 0.6361, 0.1723], ["B", 0.423, 0.8395, 0.9604], ["N", 0.3514, 0.1408, 0.2097], ["O", 0.7514, 0.3454, 0.6435], ["B", 0.2047, 0.7319, 0.1216], ["B", 0.9999, 0.9754, 0.0843], ["B", 0.4968, 0.7411, 0.2975], ["N", 0.6088, 0.0233, 0.82], ["O", 0.7086, 0.1295, 0.9576], ["B", 0.4563, 0.6976, 0.1014], ["B", 0.522, 0.0616, 0.5675], ["N", 0.5324, 0.1436, 0.5042], ["O", 0.9591, 0.122, 0.9149], ["B", 0.7131, 0.3086, 0.5439], ["B", 0.3007, 0.0979, 0.113], ["B", 0.1221, 0.341, 0.2349], ["O", 0.1128, 0.4526, 0.8384], ["O", 0.1985, 0.2301, 0.8387], ["B", 0.1465, 0.7411, 0.7782], ["B", 0.8204, 0.7037, 0.5201], ["N", 0.7177, 0.9341, 0.6819], ["B", 0.9905, 0.4331, 0.6602], ["N", 0.1686, 0.419, 0.1673], ["B", 0.3511, 0.2544, 0.2194], ["B", 0.1365, 0.5439, 0.134], ["N", 0.9966, 0.6835, 0.346], ["N", 0.437, 0.6269, 0.0173], ["N", 0.3218, 0.0945, 0.0026], ["B", 0.1107, 0.1402, 0.1398], ["B", 0.8816, 0.2436, 0.4242], ["B", 0.3283, 0.4116, 0.3365], ["N", 0.1956, 0.9297, 0.6555], ["N", 0.9746, 0.1725, 0.3986], ["O", 0.2839, 0.7825, 0.5394], ["O", 0.5749, 0.5232, 0.4576], ["N", 0.2067, 0.9346, 0.0007], ["N", 0.1166, 0.1976, 0.0199], ["B", 0.6413, 0.1061, 0.194], ["N", 0.174, 0.2964, 0.5256], ["N", 0.2245, 0.0332, 0.8298], ["N", 0.5302, 0.9738, 0.6316], ["B", 0.707, 0.0642, 0.8694], ["B", 0.5123, 0.6143, 0.4544], ["N", 0.952, 0.3411, 0.6369], ["B", 0.7216, 0.8602, 0.5925], ["N", 0.0069, 0.086, 0.1062], ["N", 0.3407, 0.3175, 0.1173], ["B", 0.8498, 0.3058, 0.6076], ["B", 0.086, 0.548, 0.7865], ["N", 0.4555, 0.4194, 0.9766], ["B", 0.4143, 0.3249, 0.0265], ["B", 0.0502, 0.2299, 0.328], ["B", 0.1791, 0.9342, 0.1176], ["N", 0.169, 0.7407, 0.0104], ["O", 0.489, 0.2626, 0.6523], ["N", 0.5231, 0.0872, 0.9868], ["B", 0.1783, 0.8384, 0.9474], ["N", 0.4283, 0.2514, 0.9372], ["O", 0.2087, 0.365, 0.9784], ["B", 0.8971, 0.0318, 0.9139], ["B", 0.205, 0.1347, 0.7793], ["N", 0.3958, 0.4863, 0.2907], ["B", 0.1473, 0.4569, 0.9417], ["N", 0.026, 0.5356, 0.6847], ["O", 0.2448, 0.4357, 0.4065], ["N", 0.8163, 0.7925, 0.5909], ["B", 0.286, 0.0548, 0.2592], ["N", 0.1832, 0.1348, 0.6645], ["N", 0.4137, 0.3957, 0.7762], ["B", 0.8692, 0.8533, 0.0027], ["B", 0.2257, 0.8769, 0.2964], ["B", 0.5397, 0.2428, 0.5525], ["B", 0.8091, 0.9473, 0.7513], ["B", 0.9533, 0.6052, 0.4267], ["O", 0.0664, 0.9029, 0.1307], ["N", 0.4145, 0.6247, 0.5173], ["B", 0.9652, 0.6252, 0.635], ["N", 0.8112, 0.2443, 0.5132], ["O", 0.3795, 0.7658, 0.889], ["N", 0.1701, 0.8391, 0.833], ["O", 0.3367, 0.5545, 0.6826], ["O", 0.8986, 0.8833, 0.7424], ["B", 0.6458, 0.7508, 0.4493], ["B", 0.0695, 0.7638, 0.3482], ["O", 0.4601, 0.9243, 0.905], ["N", 0.4802, 0.6619, 0.209], ["N", 0.1048, 0.2237, 0.2282], ["B", 0.4389, 0.5668, 0.2469], ["N", 0.0881, 0.0381, 0.5191], ["N", 0.636, 0.841, 0.5189], ["N", 0.4566, 0.44, 0.585], ["N", 0.204, 0.0477, 0.1644], ["B", 0.1371, 0.6446, 0.9537], ["B", 0.3747, 0.8385, 0.174], ["B", 0.1699, 0.3614, 0.4367], ["O", 0.9533, 0.7107, 0.7014], ["B", 0.368, 0.504, 0.775], ["O", 0.4633, 0.793, 0.5961], ["B", 0.0022, 0.5852, 0.2782], ["B", 0.1747, 0.2214, 0.5956], ["B", 0.2141, 0.8186, 0.6158], ["N", 0.8094, 0.0215, 0.838], ["N", 0.8152, 0.7661, 0.0244], ["B", 0.0196, 0.1397, 0.0047], ["B", 0.0282, 0.0997, 0.4646], ["B", 0.2503, 0.023, 0.9428], ["B", 0.5202, 0.8801, 0.5476], ["N", 0.6068, 0.332, 0.5079], ["N", 0.3008, 0.9673, 0.3276], ["O", 0.3386, 0.3019, 0.3157], ["B", 0.8915, 0.7972, 0.6765], ["B", 0.4252, 0.1424, 0.9706], ["B", 0.7527, 0.7863, 0.1104], ["B", 0.3981, 0.5388, 0.5917], ["O", 0.4556, 0.9254, 0.455], ["N", 0.0758, 0.348, 0.3518], ["B", 0.243, 0.369, 0.0952], ["B", 0.1582, 0.029, 0.6075], ["N", 0.1172, 0.646, 0.8381], ["B", 0.5296, 0.0093, 0.9024], ["N", 0.9239, 0.9468, 0.9935], ["N", 0.9119, 0.6275, 0.5312], ["B", 0.451, 0.3618, 0.6712], ["N", 0.5521, 0.707, 0.3921], ["B", 0.4048, 0.9136, 0.3626], ["O", 0.1642, 0.7363, 0.6704], ["B", 0.6751, 0.9146, 0.2214], ["N", 0.6588, 0.0138, 0.246], ["B", 0.3873, 0.663, 0.9182], ["N", 0.4325, 0.8124, 0.0763], ["N", 0.6276, 0.1871, 0.1288], ["N", 0.3613, 0.5611, 0.8729], ["B", 0.9665, 0.4007, 0.3595], ["O", 0.7416, 0.6911, 0.4457], ["N", 0.6942, 0.8123, 0.1934], ["O", 0.0316, 0.5643, 0.1789], ["B", 0.1756, 0.2531, 0.9415]]}, "structure_after_r2scan": {"lattice_angstrom": [[13.063, 0.51, -0.404], [0.51, 12.593, 0.077], [-0.404, 0.077, 11.986]], "sites_fractional": [["B", 0.1998, 0.9249, 0.7565], ["N", 0.9664, 0.5321, 0.3377], ["B", 0.5614, 0.4226, 0.5168], ["B", 0.4021, 0.7321, 0.5523], ["N", 0.16, 0.5353, 0.9987], ["N", 0.1586, 0.8261, 0.3539], ["O", 0.8906, 0.363, 0.3465], ["N", 0.2562, 0.8266, 0.178], ["B", 0.42, 0.4892, 0.96], ["B", 0.4144, 0.321, 0.8639], ["B", 0.6109, 0.9588, 0.7307], ["B", 0.571, 0.1304, 0.0208], ["N", 0.4392, 0.8247, 0.2734], ["O", 0.2185, 0.6255, 0.1723], ["B", 0.4194, 0.8079, 0.9525], ["N", 0.3431, 0.1226, 0.2153], ["O", 0.7724, 0.3712, 0.6219], ["B", 0.2146, 0.7211, 0.1192], ["B", 0.999, 0.9798, 0.112], ["B", 0.4979, 0.7239, 0.3001], ["N", 0.5973, 0.9872, 0.845], ["O", 0.6704, 0.0991, 0.9951], ["B", 0.4448, 0.6639, 0.1033], ["B", 0.547, 0.0484, 0.5591], ["N", 0.5754, 0.1276, 0.4921], ["O", 0.9435, 0.0941, 0.9196], ["B", 0.7306, 0.3143, 0.5319], ["B", 0.2914, 0.0859, 0.1135], ["B", 0.1316, 0.342, 0.2231], ["O", 0.1281, 0.4501, 0.8189], ["O", 0.1782, 0.2169, 0.8236], ["B", 0.1633, 0.7351, 0.7591], ["B", 0.8316, 0.7221, 0.5098], ["N", 0.7115, 0.9199, 0.7032], ["B", 0.0052, 0.4572, 0.6278], ["N", 0.1865, 0.4105, 0.1621], ["B", 0.3517, 0.2354, 0.2248], ["B", 0.1569, 0.5356, 0.1259], ["N", 0.0133, 0.6939, 0.323], ["N", 0.4322, 0.5905, 0.0174], ["N", 0.3017, 0.0813, 0.9986], ["B", 0.1126, 0.1396, 0.1352], ["B", 0.8932, 0.2654, 0.4036], ["B", 0.3297, 0.3951, 0.341], ["N", 0.2006, 0.9223, 0.6348], ["N", 0.9805, 0.1914, 0.3752], ["O", 0.3025, 0.7751, 0.5328], ["O", 0.5946, 0.5135, 0.4707], ["N", 0.1944, 0.9269, 0.9951], ["N", 0.1023, 0.1857, 0.0062], ["B", 0.5713, 0.2153, 0.1948], ["N", 0.1746, 0.2967, 0.5173], ["N", 0.216, 0.0215, 0.8182], ["N", 0.5342, 0.9737, 0.635], ["B", 0.6844, 0.0309, 0.9058], ["B", 0.5341, 0.6082, 0.463], ["N", 0.9617, 0.3745, 0.5964], ["B", 0.7197, 0.8534, 0.6057], ["N", 0.0128, 0.0897, 0.1169], ["N", 0.3485, 0.2948, 0.1161], ["B", 0.8655, 0.336, 0.5794], ["B", 0.1088, 0.5486, 0.7656], ["N", 0.4425, 0.3807, 0.9647], ["B", 0.4359, 0.2839, 0.0363], ["B", 0.0554, 0.2444, 0.313], ["B", 0.1775, 0.9277, 0.1162], ["N", 0.1797, 0.7318, 0.0019], ["O", 0.491, 0.2443, 0.6219], ["N", 0.492, 0.0636, 0.9885], ["B", 0.1813, 0.8304, 0.938], ["N", 0.3982, 0.2218, 0.9083], ["O", 0.2032, 0.3428, 0.9717], ["B", 0.8761, 0.0209, 0.948], ["B", 0.1938, 0.1227, 0.7652], ["N", 0.3998, 0.4626, 0.3033], ["B", 0.1613, 0.4463, 0.9289], ["N", 0.0479, 0.5505, 0.6586], ["O", 0.2457, 0.4291, 0.4011], ["N", 0.8194, 0.7983, 0.5958], ["B", 0.2827, 0.0409, 0.2631], ["N", 0.1784, 0.1235, 0.6449], ["N", 0.4017, 0.371, 0.751], ["B", 0.8252, 0.9296, 0.1212], ["B", 0.2364, 0.8633, 0.2977], ["B", 0.561, 0.2326, 0.54], ["B", 0.7981, 0.9344, 0.7795], ["B", 0.9631, 0.6262, 0.4026], ["O", 0.0732, 0.9016, 0.1377], ["N", 0.4387, 0.6232, 0.5176], ["B", 0.9875, 0.6483, 0.6166], ["N", 0.8269, 0.26, 0.4937], ["O", 0.3936, 0.7346, 0.8729], ["N", 0.1815, 0.8303, 0.8183], ["O", 0.3395, 0.544, 0.6571], ["O", 0.8925, 0.8814, 0.7639], ["B", 0.6517, 0.7495, 0.4514], ["B", 0.086, 0.7645, 0.337], ["O", 0.4472, 0.8986, 0.9054], ["N", 0.4686, 0.6377, 0.2214], ["N", 0.1149, 0.2275, 0.2201], ["B", 0.4345, 0.5441, 0.2618], ["N", 0.0957, 0.0356, 0.4833], ["N", 0.6354, 0.8299, 0.5318], ["N", 0.4665, 0.4296, 0.5709], ["N", 0.2027, 0.0389, 0.1642], ["B", 0.1594, 0.6364, 0.9407], ["B", 0.3737, 0.8198, 0.1701], ["B", 0.1716, 0.3646, 0.4268], ["O", 0.9767, 0.7282, 0.6922], ["B", 0.367, 0.484, 0.7528], ["O", 0.4715, 0.7925, 0.6026], ["B", 0.0196, 0.5931, 0.2583], ["B", 0.1732, 0.2156, 0.5811], ["B", 0.2254, 0.812, 0.5971], ["N", 0.7867, 0.0019, 0.8744], ["N", 0.7637, 0.9072, 0.1962], ["B", 0.0119, 0.127, 0.0024], ["B", 0.0321, 0.1054, 0.4344], ["B", 0.2351, 0.0116, 0.9377], ["B", 0.5245, 0.8718, 0.5515], ["N", 0.6204, 0.32, 0.5118], ["N", 0.3038, 0.9504, 0.3315], ["O", 0.3391, 0.2851, 0.3233], ["B", 0.8975, 0.8056, 0.6832], ["B", 0.394, 0.1237, 0.9576], ["B", 0.7132, 0.9614, 0.2756], ["B", 0.4101, 0.5322, 0.5775], ["O", 0.4666, 0.9222, 0.4519], ["N", 0.0779, 0.3599, 0.3362], ["B", 0.2533, 0.3503, 0.089], ["B", 0.1613, 0.022, 0.5821], ["N", 0.1424, 0.6405, 0.82], ["B", 0.5105, 0.9796, 0.9127], ["N", 0.8977, 0.9586, 0.0523], ["N", 0.9294, 0.6564, 0.5101], ["B", 0.4499, 0.3442, 0.6493], ["N", 0.5652, 0.6978, 0.396], ["B", 0.4102, 0.9013, 0.3591], ["O", 0.177, 0.7322, 0.6471], ["B", 0.6163, 0.1098, 0.3763], ["N", 0.5987, 0.1942, 0.2975], ["B", 0.3936, 0.6327, 0.9073], ["N", 0.4204, 0.7784, 0.0713], ["N", 0.5383, 0.2255, 0.0837], ["N", 0.3702, 0.5365, 0.8555], ["B", 0.9736, 0.4203, 0.3435], ["O", 0.7515, 0.7066, 0.4342], ["N", 0.6668, 0.0104, 0.3534], ["O", 0.0538, 0.5612, 0.1624], ["B", 0.1606, 0.2379, 0.931]]}, "run_times": ["r²SCAN and HSE06 on the channel's crystal in our DFT code (4 atoms): 11 s on 16 vCPUs (Intel Xeon).", "melt, quench and vibrations of the glass with PET-MAD, 6 runs (150 atoms): 3,141 to 7,347 s each on 4 vCPUs (AMD EPYC).", "r²SCAN relaxation of the glass in our DFT code, 6 runs (150 atoms): 185 to 853 s each on 16 vCPUs (AMD EPYC, Intel Xeon).", "levels of the glass in our DFT code, once with HSE06 and twice with dielectric-dependent PBE0, 6 runs (150 atoms): 237 to 1,122 s each on 16 vCPUs (AMD EPYC, Intel Xeon).", "melt and quench of the insulator on the channel with PET-MAD, 10 runs (333 atoms): 747 to 1,973 s each on 16 vCPUs (AMD EPYC, Intel Xeon).", "r²SCAN relaxation of the stack in our DFT code, 10 runs (423 atoms): 616 to 1,355 s each on 16 vCPUs (Intel Xeon)."]}